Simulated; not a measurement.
{"formula": "Mg2Pt", "space_group": "I4/mcm", "property": "thermal expansion", "method": {"name": "the quasi-harmonic approximation to first order (Grüneisen's relation), by finite displacements in r²SCAN", "program": "The DFT code for the forces and stresses, with our own scripts for the phonons and their sums", "known_error": "In our test of r²SCAN on 24 metals, mostly elements, the mean coefficient near 300 K was typically 10% from the measured one, and nine in ten were within 27%, while along an axis r²SCAN and PBEsol differed by up to 7 × 10⁻⁶/K in seven metals, and by 17 in a layered one."}, "notes": ["The phonons are frozen waves at 3 special wavevectors, in supercells of up to 24 atoms, with the crystal pulled and pushed by up to 0.8%.", "The modes and the stiffness are kept as at 0 K, so above 300 K a real crystal's coefficient usually rises further than these do.", "The full quasi-harmonic approximation, which lets the crystal soften as it swells, is no surer than the first order. Here the full approximation takes each frequency as a straight line in the strain. In our test on seven cubic crystals, a fifth to a third of its rise over the first-order value came from that simplification.", "In our test, a finer set of wavevectors typically moved the Grüneisen parameter of a group of modes by under 0.1, but by up to 0.4, and its mean frequency by up to 6%.", "The listed modes are at the volume of 0 K, and their Grüneisen parameters are for pressure from all sides. A single mode's is less sure than a group's, above all at a low frequency.", "In a metal the axes are much less sure than their mean.", "Left out are defects, melting and other changes of phase, and any anharmonicity beyond the modes' shift with strain.", "A mean coefficient is over the directions, and at one temperature unless a range is named. The bulk moduli are Reuss's bound. Those at 0 and 300 K are the static lattice's at those temperatures' volumes, so they have only the softening that comes from swelling. The modes are grouped by frequency, and their Grüneisen parameters are weighted by heat capacity. Those, the thermal pressures and any compliances are at the volume of 0 K with zero-point motion, and the mean coefficient is the thermal pressure over three times the modulus there.", "Wavevectors q are in the reciprocal axes of the conventional cell.", "The values leave out spin–orbit coupling."], "caution": "Some of these results are doubtful; see the notes after them.", "values": {"mean_linear_expansion_at_300_K_1e-6_per_K": 12.0, "expansion_by_axis_at_300_K_1e-6_per_K": {"a": 13.5, "b": 13.5, "c": 9.2}, "thermal_pressure_by_axis_at_300_K_MPa_per_K": {"a": 2.8, "b": 2.8, "c": 2.5}, "compliances_at_0_K_per_TPa": {"S11 + S12": 5.59, "S13": -0.84, "S33": 5.64}, "mean_linear_expansion_by_temperature_1e-6_per_K": {"100 K": 7.4, "200 K": 11.0, "300 K": 12.0, "400 K": 12.5, "500 K": 12.7, "700 K": 12.9, "1000 K": 13.0, "1300 K": null}, "mean_linear_expansion_from_300_to_1000_K_1e-6_per_K": 12.8, "fully_quasi_harmonic_expansion_at_300_K_1e-6_per_K": 12.8, "electrons_part_of_expansion_1e-6_per_K": 0.1, "mean_gruneisen_parameter_at_300_K": 1.3, "mean_frequency_by_third_of_the_modes_cm-1": {"lowest": 88, "middle": 179, "highest": 278}, "gruneisen_parameter_by_third_of_the_modes": {"lowest": 1.1, "middle": 1.6, "highest": 1.3}, "part_of_mean_expansion_by_third_of_the_modes_1e-6_per_K": {"lowest": 3.5, "middle": 4.9, "highest": 3.6}, "thermal_pressure_at_300_K_MPa_per_K": 2.7, "zero_point_swelling_percent_of_volume": 0.52, "volume_at_300_K_Å3_per_atom": 18.98, "density_at_300_K_g_per_cm3": 7.11, "static_bulk_modulus_GPa": 76, "bulk_modulus_at_0_K_GPa": 74, "bulk_modulus_at_300_K_GPa": 72, "heat_capacity_at_constant_pressure_at_300_K_J_per_K_mol_atoms": 23.7, "specific_heat_at_300_K_J_per_g_K": 0.292, "electrons_part_of_heat_capacity_J_per_K_mol_atoms": 0.2, "calculated_wavevectors": [{"at": "q = (1/2, 0, 0)", "percent_of_zone": 50.0, "modes_as_cm-1_and_gruneisen_parameter": [[53, 1.3], [66, 0.6], [76, 0.6], [103, 0.9], [104, 0.9], [117, 2.0], [157, 0.8], [157, 1.3], [170, 1.8], [175, 1.4], [179, 2.88], [200, 2.11], [264, 0.39], [274, 0.66], [274, 1.63], [279, 1.57], [298, 1.52], [315, 1.42]]}, {"at": "q = (0, 0, 1/2)", "percent_of_zone": 25.0, "modes_as_cm-1_and_gruneisen_parameter": [[63, 1.1], [63, 1.1], [98, 0.4], [98, 0.4], [105, 2.5], [105, 2.2], [149, 0.8], [149, 0.8], [161, 3.1], [197, 1.84], [226, 0.76], [226, 0.76], [238, 1.29], [241, 0.96], [264, 1.59], [291, 1.56], [291, 1.56], [315, 1.36]]}, {"at": "q = (1/2, 1/2, 1/2)", "percent_of_zone": 25.0, "modes_as_cm-1_and_gruneisen_parameter": [[77, 0.8], [77, 0.8], [96, 0.4], [96, 0.4], [103, 1.7], [103, 1.7], [146, 1.0], [146, 1.0], [182, 2.42], [182, 2.42], [231, 1.13], [231, 1.13], [235, 0.8], [235, 0.8], [283, 1.53], [283, 1.53], [296, 1.53], [296, 1.53]]}]}, "structure": {"cell": {"a": 6.314, "c": 5.643}, "sites": [["Mg", "8h", 0.1829, 0.6829, 0], ["Pt", "4a", 0, 0, 0.25]], "relaxed_in": "r²SCAN", "starting_structure": "a calculated one from the Materials Project"}, "ground_state": {"method": "r²SCAN", "program": "dft", "energy_above_hull_meV_per_atom": 0, "magnetic_order": "none"}, "notes_on_the_results": {"notes": ["The wavevectors were chosen by the learned potentials PET-OMAD and PET-MAD, which give 13.2 and 10.1 × 10⁻⁶/K for the mean coefficient at 300 K, on structures that the potentials relaxed and DFT didn't. In our tests such a set typically missed a denser one's mean coefficient by 1%, and one time in ten by 4%, and an axis by three times as much.", "By 1300 K its length along an axis has changed by over 1.7%, beyond which this first-order theory isn't trusted. At face value, and if the crystal stays solid, its mean coefficient is 13.1 × 10⁻⁶/K at 1300 K, which isn't counted as a result.", "No mode at these wavevectors has a negative Grüneisen parameter.", "In DFT the crystal has no imaginary mode at the wavevectors that were calculated for these numbers, near the volume that zero-point motion gives it. The electrons are smeared by 0.25 eV, which can hide an instability that comes from states near the Fermi level. The crystal is stable throughout the zone in the learned potentials PET-OMAD, PET-MAD and PET-OMat, on structures that the potentials relaxed and DFT didn't.", "A separate calculation of its harmonic spectrum, by frozen waves, found no imaginary mode at its own wavevectors."]}, "run_times": {"this_property": ["The learned potential PET-OMAD, relaxation, and quasi-harmonic phonons in supercells (6-atom unit cell): 72 s on 4 vCPUs (Intel Xeon).", "The learned potential PET-MAD, relaxation, and quasi-harmonic phonons in supercells (6-atom unit cell): 1.9 min on 4 vCPUs (Intel Xeon).", "The learned potential PET-OMat, relaxation, and quasi-harmonic phonons in supercells (6-atom unit cell): 76 s on 4 vCPUs (Intel Xeon).", "r²SCAN single point (6 atoms, 768 k-points): 24 s on 4 vCPUs (AMD EPYC 7R43).", "r²SCAN single point, 11 runs (6 atoms, 768 k-points): 5 to 16 s each on 4 vCPUs, summing to 1.7 min.", "r²SCAN single point, 28 runs (24 atoms): from 15 s to 72 s (both of those: 64 k-points) on 16 vCPUs, summing to 16 min.", "Together these used 4.7 vCPU-hours."]}}